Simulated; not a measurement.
{"formula": "C22H32N12O10Zn", "space_group": "P-1", "property": "refractive index and optical absorption", "method": {"name": "r²SCAN+rVV10 by independent particles, moved to HSE06's gap, without excitons, local fields, phonons or spin–orbit coupling", "program": "dft", "known_error": "In our tests on three crystals of molecules or rare-gas atoms the refractive index was 6 to 9% too high, partly because their relaxed cells are denser than the measured ones."}, "notes": ["Local fields, which are strong in a molecule or a molecular ion, would lower the index most along its bonds, and can halve the birefringence, though they hardly changed a carbonate's.", "The onsets rest on HSE06's gap, which is too narrow in such crystals, and leave out excitons, which lower a real edge and so take back much of that error, or reverse it. In our two tests, that gap lay 0.3 and 0.4 eV above the measured edge of absorption.", "Coordinates of k are in the reciprocal axes of the conventional cell.", "The remaining notes are on the crystal's structure and ground state.", "In a crystal of molecules, the gap in r²SCAN+rVV10 was typically 35 to 45% narrower than by G₀W₀ in our tests."], "caution": "Some of these results are doubtful; see the notes after them.", "structure": {"cell": {"a": 8.368, "b": 8.742, "c": 10.787, "alpha": 110.33, "beta": 107.41, "gamma": 102.51}, "sites": [["Zn", "1a", 0, 0, 0], ["C", "2i", 0.0679, 0.2839, 0.4528], ["C", "2i", 0.1149, 0.4951, 0.887], ["C", "2i", 0.1831, 0.1688, 0.6241], ["C", "2i", 0.2556, 0.4598, 0.9639], ["C", "2i", 0.289, 0.6401, 0.8068], ["C", "2i", 0.3325, 0.1309, 0.6933], ["C", "2i", 0.3311, 0.7339, 0.4481], ["C", "2i", 0.362, 0.2633, 0.4976], ["C", "2i", 0.4226, 0.5168, 0.9599], ["C", "2i", 0.4362, 0.6067, 0.876], ["C", "2i", 0.4866, 0.1641, 0.6684], ["O", "2i", 0.0426, 0.1485, 0.6419], ["O", "2i", 0.072, 0.9245, 0.1674], ["O", "2i", 0.1219, 0.2662, 0.1551], ["O", "2i", 0.2405, 0.011, 0.9877], ["O", "2i", 0.3695, 0.3161, 0.4073], ["N", "2i", 0.1294, 0.5858, 0.8113], ["N", "2i", 0.2107, 0.2367, 0.5289], ["N", "2i", 0.3596, 0.0626, 0.7895], ["N", "2i", 0.396, 0.8827, 0.2522], ["N", "2i", 0.4787, 0.9441, 0.1799], ["N", "2i", 0.5036, 0.2299, 0.5734], ["H", "2i", -0.017, 0.4478, 0.8858], ["H", "2i", 0.0062, 0.8141, 0.6597], ["H", "2i", 0.0213, 0.7091, 0.4919], ["H", "2i", 0.0074, 0.898, 0.2238], ["H", "2i", 0.0311, 0.3124, 0.1789], ["H", "2i", 0.1263, 0.41, 0.4563], ["H", "2i", 0.1858, 0.9049, 0.2021], ["H", "2i", 0.2065, 0.2775, 0.2462], ["H", "2i", 0.2307, 0.3869, 0.0236], ["H", "2i", 0.2633, 0.8195, 0.4235], ["H", "2i", 0.2756, 0.0272, 0.912], ["H", "2i", 0.2432, 0.5981, 0.3762], ["H", "2i", 0.3002, 0.7162, 0.7468], ["H", "2i", 0.3364, 0.9904, 0.0524], ["H", "2i", 0.3649, 0.7577, 0.5603], ["H", "2i", 0.4396, 0.3443, 0.1332]], "relaxed_in": "r²SCAN+rVV10", "starting_structure": "a measured one from the Crystallography Open Database"}, "values": {"refractive_index_at_long_wavelengths": 1.76, "electronic_permittivity": 3.09, "refractive_index_at_589_nm": 1.8, "refractive_index_at_589_nm_by_polarisation": {"at 50° from b": 1.51, "at 37° from c": 1.89, "at 45° from a": 1.98}, "birefringence_at_long_wavelengths": 0.418, "birefringence_at_589_nm": 0.475, "abbe_number": 22, "onset_of_direct_absorption_at_1_per_μm_eV": 3.85, "onset_above_band_gap_eV": 0.04, "onset_of_direct_absorption_at_10_per_μm_eV": 4.44, "direct_absorption_at_589_nm_per_μm": 0, "efficiency_of_an_ideal_solar_cell_0.5_μm_thick_by_direct_absorption_percent": 0.1}, "ground_state": {"method": "r²SCAN+rVV10", "program": "dft", "energy_above_hull_meV_per_atom": 180, "magnetic_order": "none"}, "notes_on_the_results": {"notes": ["Every transition is moved up by 0.81 eV, which makes the least direct gap 3.85 eV, as in HSE06. The band gap in HSE06 is 3.82 eV, and without phonons nothing is absorbed between the two.", "The transition across r²SCAN+rVV10's least direct gap, at the zone-boundary point k = (0, 0.5, −0.5), is weak: its Kane energy 2|p|²/m is 0.06 eV, as a mean over polarisations. The first transition at that point whose mean Kane energy is 1 eV or more lies 0.87 eV higher.", "Some polarisation reaches 1 per μm at 3.85 eV, but from 4.06 to 4.39 eV none does, and only at 4.65 eV do they all. The first polarisation lies at 15° from b and the last at 53° from b, 54° apart. In between, the strongest absorption falls back to 0.00 per μm, at 4.24 eV.", "Up to 11 eV, the mean ε₂, smoothed by 0.1 eV, has 6 peaks, of which the lowest in energy and the most prominent are 4.2 at 4.8 eV, 3.3 at 6.0 eV, 2.4 at 6.5 eV and 1.9 at 7.8 eV.", "A weaker band lies below the main absorption, and the onset at 1 per μm may be either's.", "The remaining notes are on the crystal's structure and ground state.", "Its volume ends 5% smaller than in the measured structure from which it began. The calculation leaves out thermal and zero-point expansion."]}, "run_times": {"this_property": ["HSE06 single point with band energies (77 atoms, 12 k-points, bands at 6 k-points): 30 s on 32 vCPUs (Intel Xeon).", "r²SCAN+rVV10 single point with independent-particle optics (77 atoms, 36 k-points, 297 bands, k·p interpolation between the k-points): 64 s on 16 vCPUs (Intel Xeon).", "r²SCAN+rVV10 single point with independent-particle optics (77 atoms, 36 k-points, 1 k-point for the optics, 104 empty bands): 1.7 min on 16 vCPUs (Intel Xeon).", "Together these used 60 vCPU-minutes."]}}